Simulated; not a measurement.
{"formula": "ZnSnP14", "space_group": "Pnma", "property": "point defect", "of": {"defect": "S on P's site", "site": ["P", "8d", 0.1434, 0.0523, 0.1242]}, "method": {"name": "DD-RSH-CAM supercell at one k-point, with the atoms held where r²SCAN left them after a search in PBEsol, and corrected for its size", "program": "VASP 6.6.1, with our DFT code for the band gap and the permittivities, and pydefect 0.10.1 for the correction", "known_error": "Seventeen donors' levels were 0.19 eV from measured ones on average, but the six deeper than 0.1 eV were 0.4 off and the worst 1.7."}, "notes": ["VASP then ran DD-RSH-CAM on three of the defect's structures and on the perfect cell, with the atoms held. Those are the states that were stable in r²SCAN or might become so, and the hybrid hasn't tested any other charge. The valence-band top is the perfect cell's highest level, moved by r²SCAN's step from its k-point to the true top, and the gap of 1.9 eV is DD-RSH-CAM's by our DFT code. These values leave out spin–orbit coupling, which hardly changes the ground state's gap. DD-RSH-CAM's share of exact exchange falls from 100% at short range to 10% at long range, which is the inverse of the crystal's electronic permittivity, and is half way between at 0.4 Å.", "Only the nearest neighbours are listed, so longer bonds may be left out.", "The remaining notes are on the crystal's structure and ground state.", "The gap in r²SCAN is typically 20 to 30% too narrow, by our tests."], "caution": "Some of these results are doubtful; see the notes after them.", "values": {"host_band_gap_eV": 1.88, "stable_charges": [1, 0, -1], "transition_levels": [{"charges": "+1/0", "above_valence_band_eV": 1.49, "below_conduction_band_eV": 0.4}, {"charges": "0/-1", "above_valence_band_eV": 1.51, "below_conduction_band_eV": 0.37}]}, "structure": {"cell": {"a": 12.928, "b": 9.809, "c": 10.717}, "sites": [["Zn", "4c", 0.1728, 0.25, -0.0061], ["Sn", "4c", 0.3252, 0.25, 0.5936], ["P", "4c", 0.0262, 0.25, 0.8453], ["P", "4c", 0.0951, 0.25, 0.3946], ["P", "4c", 0.3168, 0.25, 0.8468], ["P", "4c", 0.4516, 0.25, 0.2228], ["P", "8d", 0.0239, 0.5776, 0.8521], ["P", "8d", 0.0573, 0.0825, 0.7135], ["P", "8d", 0.0874, 0.5773, 0.4101], ["P", "8d", 0.1434, 0.0523, 0.1242], ["P", "8d", 0.1869, 0.0785, 0.3204]], "relaxed_in": "r²SCAN", "starting_structure": "a calculated one from the Materials Project"}, "ground_state": {"method": "r²SCAN", "program": "our DFT code", "energy_above_hull_meV_per_atom": 0, "magnetic_order": "none"}, "notes_on_the_results": {"notes": ["Charges from +1 to −1 were calculated, in a supercell of 64 atoms whose images lie 9.8 Å apart. There, at one mean-value k-point, away from Γ, VASP relaxed 13 defect structures with PBEsol, and then, with r²SCAN, the best at each charge that the defect held. A relaxation stops, often at its first step in the second functional, once it is predicted to gain under 4 meV more in the first or 8 meV in the second, and that gain is counted. One that runs out of steps may have up to 50 meV left. The size correction (after Kumagai and Oba) uses a static permittivity of 9 to 29 by axis. Of three sites it is on the one that is lowest at a charge of +1, by 0.31 and 0.71 eV in PBEsol. Its other charges were started only there, and on another site its levels may differ. Of the nine sites that P has, only three were calculated.", "As the Fermi level rises through the gap, the defect's charge goes from +1 to 0, then −1. (+1/0) lies 1.49 eV above the valence-band top and 0.40 eV below the conduction-band bottom. (0/−1) lies 1.51 eV above the valence-band top and 0.37 eV below the conduction-band bottom.", "Counting from the valence-band top, the study from r²SCAN's energies, in HSE06's gap of 1.9 eV, has (+1/0) at 1.35 eV; (0/−1) at 1.48 eV. That puts (+1/0) 0.54 eV and (0/−1) 0.41 eV below HSE06's conduction-band bottom.", "At a charge of +1, it has 2 P at 2.15 Å and 1 Zn at 2.55 Å, where P had 2 P at 2.19 Å and 1 Zn at 2.42 Å. At a charge of 0, with one unpaired electron and 73% of the atoms' spin on one P and one S, it has 1 P at 2.10 Å and 1 Zn at 2.36 Å, where P had 2 P at 2.19 Å and 1 Zn at 2.42 Å (of which 1 P is now 2.78 Å away). At a charge of −1, it has 1 P at 2.10 Å and 1 Zn at 2.31 Å, where P had 2 P at 2.19 Å and 1 Zn at 2.42 Å (of which 1 P is now 3.15 Å away), and lies 0.3 Å off the site, and one P atom has moved 0.7 Å away from the defect's site.", "The charge 0 is stable by only 0.01 eV, which is within this method's error, so it may not be stable at all."]}, "run_times": {"this_property": ["Our DFT code, r²SCAN DFPT permittivity and Born charges with their ground state (64 atoms, 24 k-points, further k-points of its own for the field's response): 3.5 min on 16 vCPUs (AMD EPYC).", "Our DFT code, RPA@r²SCAN dielectric matrix at one q-point with its ground state (64 atoms, 1 k-point, 5,669 empty bands, 100 eV screening cutoff): 26 min on 16 vCPUs (AMD EPYC).", "Our DFT code, DD-RSH-CAM single point (64 atoms, 4 k-points): 4.5 min on 32 vCPUs (AMD EPYC).", "Our DFT code, DD-RSH-CAM's screened stand-in single point with band energies (64 atoms, 4 k-points, bands at 1 k-point): 5.4 min on 32 vCPUs (AMD EPYC).", "Our DFT code, r²SCAN single point (64 atoms, 8 k-points): 13 s on 16 vCPUs (AMD EPYC).", "Our DFT code, HSE06 single point with band energies (64 atoms, 4 k-points, bands at 1 k-point): 4.7 min on 32 vCPUs (AMD EPYC).", "Our DFT code, r²SCAN single point with band energies (64 atoms, 3×3×3 k-mesh, bands at 4 k-points): 23 s on 16 vCPUs (AMD EPYC).", "Our DFT code, r²SCAN DFPT Γ-point phonons, permittivity and Born charges with their ground state (64 atoms, 24 k-points, further k-points of its own for the field's response): 15 min on 16 vCPUs (AMD EPYC).", "Our DFT code, r²SCAN DFPT Γ-point phonons with their ground state (64 atoms, 72 k-points): 50 min on 16 vCPUs (AMD EPYC).", "pydefect, finite-size charge corrections, 14 runs: 2 to 3 s each on 4 vCPUs (AMD EPYC), summing to 40 s.", "Its runs, timed or not, include those on the perfect crystal, and the semilocal search for the defect's structures."]}}